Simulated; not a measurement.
{"series": "Bi adatoms at steps of Ru", "what_changes": "the step", "about": "These values are gathered from the members' own records, and the series may have further members that aren't given here. A pair of members is compared in the methods that have both. The methods disagree on it if two put it in opposite orders, each by more than any stated margin, and it's otherwise too close to tell if one is within that margin. Signs are counted likewise. A percentage is null where the mean size is within the margin. Agreement between methods doesn't show that they're right.", "quantities": [{"quantity": "barrier for hopping along the step's foot, in eV", "methods_and_checks": ["Plane-wave PAW in the DFT code. Sites and paths were searched on a learned potential that was corrected to each member's first method, and were converged in every semilocal one, while any hybrid's values are single points. The steps lie only four to six rows apart, and wider terraces weren't tried. That, the slab's thinness and its k-mesh can each move a small value by a large part of itself. A barrier for hopping is the highest saddle on the lowest route that was found from the adatom's lowest site to a copy of it, less that site's energy. Against 5 measured barriers along steps, r²SCAN+rVV10's median error is 35% (0.27 eV), and against 10 measured Ehrlich–Schwoebel barriers it is 0.15 eV (120% of their mean size), with 0.68 eV the worst. PBEsol's are 39% and 136%, and RPBE's 30% and 98%. Always guessing the median measured value would err by 18% and 0.05 eV (44%), so both miss our marks. It was noticed afterwards that one measured descent probably counts from a trap at the step's brink. Counted so, r²SCAN+rVV10's median error falls to 0.10 eV (85%), which still misses. Real steps have kinks, at which descent can be easier."], "members": [{"member": "a B step (with a triangular microfacet) of Ru(0001)", "note": "Its own record lists a doubt.", "PBEsol": 0.472, "r²SCAN+rVV10": 0.459, "RPBE": 0.399}, {"member": "an A step (with a square microfacet) of Ru(0001)", "note": "Its own record lists a doubt.", "PBEsol": 0.475, "r²SCAN+rVV10": 0.486, "RPBE": 0.428}], "agreement": {"margin": 0.02, "all methods": {"on_each_member's_sign": {"agree": 2, "disagree": 0}, "on_each_pair's_order": {"agree": 0, "disagree": 0, "too_close_to_tell": 1}}, "r²SCAN+rVV10 against PBEsol": {"on_each_member's_sign": {"agree": 2, "disagree": 0}, "on_each_pair's_order": {"agree": 0, "disagree": 0, "too_close_to_tell": 1}, "mean_difference": -0.001, "mean_absolute_difference_as_percent_of_the_mean_size": 2.5, "mean_absolute_difference_in_changes_between_members_as_percent_of_their_mean_size": null}, "RPBE against PBEsol": {"on_each_member's_sign": {"agree": 2, "disagree": 0}, "on_each_pair's_order": {"agree": 0, "disagree": 0, "too_close_to_tell": 1}, "mean_difference": -0.06, "mean_absolute_difference_as_percent_of_the_mean_size": 12.7, "mean_absolute_difference_in_changes_between_members_as_percent_of_their_mean_size": null}}}, {"quantity": "Ehrlich–Schwoebel barrier, by a hop, in eV", "methods_and_checks": ["Plane-wave PAW in the DFT code. Sites and paths were searched on a learned potential that was corrected to each member's first method, and were converged in every semilocal one, while any hybrid's values are single points. The steps lie only four to six rows apart, and wider terraces weren't tried. That, the slab's thinness and its k-mesh can each move a small value by a large part of itself. An Ehrlich–Schwoebel barrier is the descent's saddle less that of the terrace's hop. Against 5 measured barriers along steps, r²SCAN+rVV10's median error is 35% (0.27 eV), and against 10 measured Ehrlich–Schwoebel barriers it is 0.15 eV (120% of their mean size), with 0.68 eV the worst. PBEsol's are 39% and 136%, and RPBE's 30% and 98%. Always guessing the median measured value would err by 18% and 0.05 eV (44%), so both miss our marks. It was noticed afterwards that one measured descent probably counts from a trap at the step's brink. Counted so, r²SCAN+rVV10's median error falls to 0.10 eV (85%), which still misses. Real steps have kinks, at which descent can be easier."], "members": [{"member": "a B step (with a triangular microfacet) of Ru(0001)", "note": "Its own record lists a doubt.", "PBEsol": 0.595, "r²SCAN+rVV10": 0.578, "RPBE": 0.492}, {"member": "an A step (with a square microfacet) of Ru(0001)", "note": "Its own record lists a doubt.", "PBEsol": 0.401, "r²SCAN+rVV10": 0.404, "RPBE": 0.287}], "agreement": {"margin": 0.02, "all methods": {"on_each_member's_sign": {"agree": 2, "disagree": 0}, "on_each_pair's_order": {"agree": 1, "disagree": 0}}, "r²SCAN+rVV10 against PBEsol": {"on_each_member's_sign": {"agree": 2, "disagree": 0}, "on_each_pair's_order": {"agree": 1, "disagree": 0}, "mean_difference": -0.007, "mean_absolute_difference_as_percent_of_the_mean_size": 2.0, "mean_absolute_difference_in_changes_between_members_as_percent_of_their_mean_size": 10.3}, "RPBE against PBEsol": {"on_each_member's_sign": {"agree": 2, "disagree": 0}, "on_each_pair's_order": {"agree": 1, "disagree": 0}, "mean_difference": -0.109, "mean_absolute_difference_as_percent_of_the_mean_size": 21.8, "mean_absolute_difference_in_changes_between_members_as_percent_of_their_mean_size": 5.7}}}, {"quantity": "energy at the step's foot, from the terrace, in eV", "methods_and_checks": ["Plane-wave PAW in the DFT code. Sites and paths were searched on a learned potential that was corrected to each member's first method, and were converged in every semilocal one, while any hybrid's values are single points. The steps lie only four to six rows apart, and wider terraces weren't tried. That, the slab's thinness and its k-mesh can each move a small value by a large part of itself. It is negative where the step's foot binds the adatom more strongly than the terrace does. It wasn't checked against measurements."], "members": [{"member": "a B step (with a triangular microfacet) of Ru(0001)", "note": "Its own record lists a doubt.", "PBEsol": -0.606, "r²SCAN+rVV10": -0.554, "RPBE": -0.43}, {"member": "an A step (with a square microfacet) of Ru(0001)", "note": "Its own record lists a doubt.", "PBEsol": -1.026, "r²SCAN+rVV10": -1.002, "RPBE": -0.847}], "agreement": {"margin": 0.02, "all methods": {"on_each_member's_sign": {"agree": 2, "disagree": 0}, "on_each_pair's_order": {"agree": 1, "disagree": 0}}, "r²SCAN+rVV10 against PBEsol": {"on_each_member's_sign": {"agree": 2, "disagree": 0}, "on_each_pair's_order": {"agree": 1, "disagree": 0}, "mean_difference": 0.038, "mean_absolute_difference_as_percent_of_the_mean_size": 4.7, "mean_absolute_difference_in_changes_between_members_as_percent_of_their_mean_size": 6.7}, "RPBE against PBEsol": {"on_each_member's_sign": {"agree": 2, "disagree": 0}, "on_each_pair's_order": {"agree": 1, "disagree": 0}, "mean_difference": 0.178, "mean_absolute_difference_as_percent_of_the_mean_size": 21.8, "mean_absolute_difference_in_changes_between_members_as_percent_of_their_mean_size": 0.7}}}, {"quantity": "adsorption energy at the step's foot, in eV", "methods_and_checks": ["Plane-wave PAW in the DFT code. Sites and paths were searched on a learned potential that was corrected to each member's first method, and were converged in every semilocal one, while any hybrid's values are single points. The steps lie only four to six rows apart, and wider terraces weren't tried. That, the slab's thinness and its k-mesh can each move a small value by a large part of itself. An adsorption energy is from the clean slab and the free atom, and is negative where the atom binds. Against 26 measured adsorption energies of metal atoms, nearly all on metals, r²SCAN+rVV10's median error is 26% (0.53 eV; always guessing the measured median gives 15%), and it binds too strongly in 21. That misses our mark of 10%."], "members": [{"member": "a B step (with a triangular microfacet) of Ru(0001)", "note": "Its own record lists a doubt.", "PBEsol": -5.174, "r²SCAN+rVV10": -4.852, "RPBE": -4.029}, {"member": "an A step (with a square microfacet) of Ru(0001)", "note": "Its own record lists a doubt.", "PBEsol": -5.517, "r²SCAN+rVV10": -5.228, "RPBE": -4.373}], "agreement": {"margin": 0.02, "all methods": {"on_each_member's_sign": {"agree": 2, "disagree": 0}, "on_each_pair's_order": {"agree": 1, "disagree": 0}}, "r²SCAN+rVV10 against PBEsol": {"on_each_member's_sign": {"agree": 2, "disagree": 0}, "on_each_pair's_order": {"agree": 1, "disagree": 0}, "mean_difference": 0.306, "mean_absolute_difference_as_percent_of_the_mean_size": 5.7, "mean_absolute_difference_in_changes_between_members_as_percent_of_their_mean_size": 9.6}, "RPBE against PBEsol": {"on_each_member's_sign": {"agree": 2, "disagree": 0}, "on_each_pair's_order": {"agree": 1, "disagree": 0}, "mean_difference": 1.14, "mean_absolute_difference_as_percent_of_the_mean_size": 21.4, "mean_absolute_difference_in_changes_between_members_as_percent_of_their_mean_size": 0.3}}}]}